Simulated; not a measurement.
{"formula": "MgTi2O2(PO4)2", "space_group": "P2_1/c", "property": "Seebeck coefficient against doping and temperature", "of": {"carriers": "holes"}, "method": {"name": "Boltzmann equation at a constant relaxation time, on r²SCAN's bands with spin–orbit coupling", "program": "The DFT code and BoltzTraP2 26.3.1", "known_error": "In our only tests with gaps over 1 eV in r²SCAN, on three oxides and TiCoSb, whose gaps reach 2.2 eV, it fell short of all 14 measured coefficients, typically by a third."}, "notes": ["BoltzTraP2 interpolated the bands from 85 k-points that symmetry leaves distinct, and misses further points near the edges by about 3 meV.", "Each mass is that of one parabolic band with as many holes and the same conductivity or Seebeck coefficient.", "The values without an axis are for grains of all orientations side by side. In so low a symmetry the axes are the conductivity's principal ones, which are found anew at each doping and temperature.", "While one sign of carrier conducts, the coefficient depends on how the relaxation time changes with energy, and not on its length. The second set of values has scattering in proportion to the density of states, which in doped crystals missed measurements by more, nearly always falling short, and sometimes had the wrong sign.", "Doping only moves the Fermi level in the static crystal's bands, which is crude at 10²¹ per cm³. Phonon drag and polarons are left out, and whether the crystal can be so doped or so heated isn't calculated.", "The remaining notes are on the crystal's structure and ground state.", "In a wide-gap oxide of Ti, V, Nb, Ta, Mo or W, the gap in r²SCAN is typically 0 to 15% below the measured edge of absorption, by our tests."], "caution": "Some of these results are doubtful; see the notes after them.", "values": {"net_doping_per_cm3": [1e+18, 1e+19, 1e+20, 1e+21], "seebeck_coefficient_microvolt_per_K": {"300 K": [731, 533, 337, 156], "600 K": [799, 600, 402, 205], "900 K": [824, 626, 428, 228]}, "seebeck_coefficient_with_scattering_by_density_of_states_microvolt_per_K": {"300 K": [665, 467, 274, 119], "600 K": [764, 566, 369, 180], "900 K": [801, 603, 405, 208]}, "seebeck_coefficient_by_axis_microvolt_per_K": {"best conducting": {"300 K": [748, 550, 354, 172], "600 K": [808, 610, 412, 212], "900 K": [826, 627, 428, 227]}, "second": {"300 K": [716, 518, 321, 132], "600 K": [782, 584, 385, 190], "900 K": [823, 625, 426, 230]}, "third": {"300 K": [693, 495, 299, 117], "600 K": [775, 576, 378, 187], "900 K": [820, 622, 424, 229]}}, "conductivity_over_relaxation_time_1e18_per_ohm_m_s": {"300 K": [0.0077, 0.077, 0.76, 7.0], "600 K": [0.0062, 0.062, 0.61, 5.8], "900 K": [0.005, 0.049, 0.49, 4.7]}, "conductivity_over_relaxation_time_by_axis_1e18_per_ohm_m_s": {"best conducting": {"300 K": [0.014, 0.14, 1.4, 14], "600 K": [0.013, 0.13, 1.3, 12], "900 K": [0.01, 0.1, 1.0, 9.9]}, "second": {"300 K": [0.0049, 0.049, 0.48, 4.1], "600 K": [0.0034, 0.034, 0.33, 3.0], "900 K": [0.0026, 0.026, 0.26, 2.4]}, "third": {"300 K": [0.0042, 0.042, 0.41, 3.1], "600 K": [0.0026, 0.026, 0.25, 2.2], "900 K": [0.0019, 0.019, 0.19, 1.8]}}, "fermi_level_below_the_valence_band_top_eV": {"300 K": [-0.15, -0.1, -0.03, 0.04], "600 K": [-0.37, -0.25, -0.13, 0.0], "900 K": [-0.6, -0.42, -0.24, -0.05]}, "conductivity_mass_in_electron_masses": {"300 K": [3.7, 3.7, 3.7, 4.0], "600 K": [4.6, 4.6, 4.6, 4.8], "900 K": [5.7, 5.7, 5.7, 6.0]}, "seebeck_mass_in_electron_masses": {"300 K": [6.3, 6.3, 6.3, 6.4], "600 K": [5.3, 5.3, 5.3, 5.0], "900 K": [4.3, 4.3, 4.3, 4.1]}, "highest_power_factor_over_relaxation_time_1e10_W_per_m_K2_s": {"300 K": 17, "600 K": 24, "900 K": 24}, "doping_at_that_power_factor_per_cm3": {"300 K": 1e+21, "600 K": 1e+21, "900 K": 1e+21}, "seebeck_coefficient_at_that_power_factor_microvolt_per_K": {"300 K": 158, "600 K": 205, "900 K": 228}, "gap_of_these_bands_eV": 3.69}, "structure": {"cell": {"a": 7.36, "b": 7.404, "c": 7.323, "beta": 119.47}, "sites": [["Mg", "2a", 0, 0, 0], ["Ti", "4e", 0.2665, 0.2225, 0.793], ["P", "4e", 0.2444, 0.6216, 0.9947], ["O", "4e", 0.0593, 0.7481, 0.4134], ["O", "4e", 0.2139, 0.0034, 0.3136], ["O", "4e", 0.2313, 0.1607, 1.0015], ["O", "4e", 0.2592, 0.5083, 0.1768], ["O", "4e", 0.443, 0.7336, 0.0716]], "relaxed_in": "r²SCAN", "starting_structure": "a calculated one from the Materials Project"}, "ground_state": {"method": "r²SCAN", "program": "dft", "energy_above_hull_meV_per_atom": 0, "magnetic_order": "none"}, "notes_on_the_results": {"notes": ["The bands have a gap of 3.69 eV, against a gap of 3.69 eV without spin–orbit coupling.", "Within 0.3 eV of their top, the valence bands have maxima at the zone-boundary point k = (0.5, 0.5, 0) (one valley, shared by 2 bands), at the zone-boundary point k = (0.5, 0, −0.5) (one valley, 0.07 eV lower) and at a point near k = (0.53, 0, −0.32) (2 valleys, 0.15 eV lower). Here k is in the reciprocal axes of the conventional cell. Valleys with a barrier of under 15 meV between them count as one.", "The highest power factor is sought among the dopings of 10¹⁷ to 10²¹ per cm³ that give the coefficient the carriers' own sign, and leave the Fermi level within 0.5 eV of the gap. At 600 and 900 K it is still rising at one of those limits."]}, "run_times": {"this_property": ["r²SCAN+SOC single point with band energies, 2 runs (30 atoms, 36 k-points): 36 s (bands at 39 k-points) and 68 s (bands at 86 k-points) on 16 vCPUs (AMD EPYC).", "BoltzTraP2, band interpolation and Boltzmann transport (30 atoms, 27 bands, 85 irreducible k-points): 5 s on 4 vCPUs (Intel Xeon).", "BoltzTraP2, band interpolation and search for valleys (30 atoms, 27 bands, 85 irreducible k-points): 2 s on 4 vCPUs (Intel Xeon).", "Together these used 28 vCPU-minutes."]}}